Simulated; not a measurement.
{"formula": "RbK2Br3", "space_group": "Immm", "property": "orbital make-up of the electronic states", "method": {"name": "r²SCAN+rVV10, with Löwdin's projections of the states", "program": "our DFT code", "known_error": "In our tests on 61 crystals, our DFT code and VASP agreed within 0.05 eV on a centre and 1 point on a share nine times in ten, but another choice of orbitals often changes a share by 10 to 60% of itself, and typically moves a centre by 0.1 eV, or by 0.3 for an early metal's d and 0.7 for a metal's p."}, "notes": ["Our DFT code projects the states on free atoms' orbitals, made orthogonal by Löwdin's method, and our own script averages over energy, so counts and shares are approximate.", "A shell's centre is the mean energy of the middle 80% of its filled states, over all its element's atoms, and its marks are the means around their 10% and 90% points. Its count includes its share of the bonds, so a formally empty shell has one too.", "Energies are from the valence-band top, and states are counted down to −17 eV. A shell may have gaps between its marks, so its centre is a mean and needn't be a level. Weight in a distant band can pull a mark far out, and the centre too.", "The shares of the highest filled and the lowest empty state are means over any states that are degenerate with them. Those within 0.3 eV can differ, since a flatter band nearby can outweigh that state.", "These states are calculated without spin–orbit coupling, which would split Br 4p and Rb 4p.", "The remaining notes are on the crystal's structure and ground state.", "The gap of a halide in r²SCAN+rVV10 is typically 25 to 35% too narrow, by our tests."], "caution": "Some of these results are doubtful; see the notes after them.", "values": {"filled_shells": {"Rb 4p": {"electrons_per_atom": 6.0, "centre_eV": -8.65, "lower_mark_eV": -8.7, "upper_mark_eV": -8.6}, "K 3p": {"electrons_per_atom": 6.0, "centre_eV": -11.48, "lower_mark_eV": -11.6, "upper_mark_eV": -11.4}, "Br 4p": {"electrons_per_atom": 5.8, "centre_eV": -0.46, "lower_mark_eV": -0.9, "upper_mark_eV": -0.2}}, "shares_within_0.3_eV_of_the_valence_band_top_percent": {"Br 4p": 98, "the rest": 2}, "shares_within_0.3_eV_of_the_conduction_band_bottom_percent": {"Br 4p": 2, "the rest": 98}, "shares_of_the_highest_filled_state_percent": {"Br 4p": 99, "the rest": 1}, "shares_of_the_lowest_empty_state_percent": {"the rest": 100}}, "structure": {"cell": {"a": 4.69, "b": 6.66, "c": 14.105}, "sites": [["Rb", "2a", 0, 0, 0], ["K", "4i", 0, 0, 0.3344], ["Br", "2d", 0.5, 0, 0.5], ["Br", "4j", 0.5, 0, 0.174]], "relaxed_in": "r²SCAN+rVV10", "starting_structure": "a calculated one from the Alexandria database"}, "ground_state": {"method": "r²SCAN+rVV10", "program": "our DFT code", "energy_above_hull_meV_per_atom": 5, "magnetic_order": "none"}, "notes_on_the_results": {"notes": ["The highest energy at which Rb 4p holds most of the states is −8.54 eV, and the next band begins 7.35 eV above that. The highest energy at which K 3p holds most of the states is −11.29 eV, and the next band begins 2.55 eV above that.", "The rest of the states lies in shells that aren't named, such as most elements' outer s, or in no orbital, as between the atoms. At the conduction-band bottom it is so large that the named shells are a poor description. Most metals' empty p shells aren't projected on, so their neighbours' counts and shares take in part of that weight."]}, "run_times": {"this_property": ["Our DFT code, r²SCAN+rVV10 single point with density of states (6 atoms, 6×6×6 k-mesh, 13×13×13 k-mesh for the density of states): 18 s on 16 vCPUs (Intel Xeon)."]}}